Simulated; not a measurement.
{"material": "amorphous Mo₄₂Cu₂₄Ta₂₁Al₁₃", "family": "amorphous metals", "design": {"base": "Mo", "second": "Al", "second_percent": 13, "third": "Ta", "third_percent": 21, "fourth": "Cu", "fourth_percent": 24}, "nominal_atomic_percent": {"Al": 13.0, "Cu": 24.0, "Mo": 42.0, "Ta": 21.0}, "method": "One cell of this glass, which learned potentials quenched from the melt and DFT then relaxed. One cell's values scatter about the glass's. So fast a quench leaves more disorder than a real glass has, and the composition may really crystallise or unmix. VASP then calculated the cells in r²SCAN at one k-point, without spin. A cell counts as relaxed if no force is over 0.15 eV/Å. For the moduli, our DFT code relaxed the atoms of this cell further, to a tolerance of 0.01 eV/Å, in r²SCAN at one k-point, at VASP's volume and with spin treated as in VASP. No atom moved by more than 0.03 Å. Our DFT code then relaxed the atoms again under each of six strains, at ±1%. A cell gives no moduli if an atom then moves by over 0.15 Å. One k-point is coarse for a metal, so a finer mesh could move the moduli either way. The moduli are Voigt's averages, an upper bound. Neighbours are counted within the mean of their solid-angle shells, and their means are over the atoms. The mean bond length averages each kind of bond's median. The formation energy is from the elements' crystals and molecules, whose runs had their own cutoff and k-meshes, with no correction.", "check_against_measurements": {"summary": "Against measurements on amorphous metals, this method's mean error, and its root-mean-square error in a change, were: density 3% high and 9% (31 cases); Young's modulus 9% low and 17% (58 cases, and 2 with no value). Over amorphous materials of all sorts, they were 1% high and 2% for 50 bond lengths, and 1% high and 13% for 53 coordination numbers. No formation energy or thermal conductivity was compared. Magnetisations were compared almost only for alloys rich in Fe, Co and Ni. The spins start parallel, so a dilute alloy can keep a moment here and really be no ferromagnet, as Co₄₅Y₅₅ did, with 0.12 T. Moduli for which DFT relaxed the atoms under strain, as here, weren't compared with measurements. In those that were, a learned potential proposed how the atoms shift, which relaxes them less fully, and so gives stiffer values. So this record's method is probably further below measured moduli, on average, than that comparison shows.", "properties": {"density": {"bar": "missed, with an error in a change of 9%, against a bar of 5.5% and 80% for predicting no change", "least_change_taken_as_resolved": "10%"}, "Young's modulus": {"bar": "unchecked", "least_change_taken_as_resolved": "22%"}}}, "atoms_in_the_cell": {"Al": 13, "Cu": 24, "Mo": 42, "Ta": 21}, "density_g_per_cm3": 10.457, "youngs_modulus_gpa": 114.426, "mean_coordination": 12.46, "mean_bond_length_angstrom": 2.813, "formation_energy_ev_per_atom": 0.138, "bulk_modulus_gpa": 185.704, "shear_modulus_gpa": 40.945, "failures": [], "structure_from_the_learned_potential": {"cubic_cell_side_angstrom": 11.555, "positions_angstrom": {"Al": [[4.621, 0.377, 3.71], [5.161, 3.907, 5.929], [1.605, 8.173, 6.661], [7.872, 6.204, 1.281], [9.509, 6.424, 5.878], [0.969, 7.825, 2.967], [8.055, 8.147, 7.508], [3.615, 10.181, 1.03], [3.646, 7.624, 2.07], [11.35, 4.469, 6.197], [10.912, 7.328, 8.2], [1.177, 2.288, 7.204], [3.408, 10.23, 5.335]], "Cu": [[0.504, 9.638, 8.294], [9.062, 1.195, 4.83], [7.831, 1.466, 7.045], [10.077, 4.973, 8.116], [1.455, 6.255, 5.17], [11.52, 5.769, 10.054], [1.443, 8.94, 0.759], [1.948, 11.182, 7.06], [0.906, 9.715, 4.913], [10.304, 7.929, 3.801], [11.519, 8.213, 10.469], [10.515, 8.817, 6.211], [7.557, 3.852, 6.731], [9.684, 9.599, 8.685], [5.763, 4.835, 8.201], [7.957, 5.912, 8.355], [10.869, 3.21, 9.519], [10.02, 2.462, 7.287], [2.454, 9.975, 3.063], [3.654, 8.243, 11.041], [8.029, 2.031, 2.646], [3.033, 0.831, 2.026], [8.658, 6.218, 3.622], [3.011, 8.01, 4.553]], "Mo": [[3.148, 3.376, 0.708], [6.894, 10.409, 8.413], [6.718, 6.196, 5.954], [4.19, 5.738, 4.251], [3.836, 1.374, 6.148], [6.514, 1.948, 4.813], [5.173, 3.325, 10.479], [6.042, 7.992, 0.396], [2.145, 7.564, 9.121], [5.247, 9.435, 3.352], [11.36, 2.211, 4.93], [9.072, 3.775, 4.709], [3.988, 3.015, 3.614], [9.753, 2.08, 11.523], [1.493, 5.414, 7.968], [2.209, 5.358, 2.606], [7.845, 9.836, 10.801], [9.245, 4.905, 10.869], [7.868, 8.704, 4.83], [6.65, 5.697, 10.532], [2.942, 1.033, 8.979], [7.372, 3.611, 0.567], [0.184, 0.756, 9.129], [10.941, 10.715, 10.887], [2.358, 3.854, 5.324], [6.725, 4.27, 3.477], [1.091, 1.465, 0.047], [0.503, 11.322, 1.814], [6.933, 1.081, 10.947], [5.476, 8.329, 5.955], [3.997, 1.086, 11.207], [9.309, 4.162, 2.107], [10.583, 1.872, 2.487], [6.097, 10.926, 1.253], [5.667, 7.682, 9.0], [10.341, 9.08, 1.212], [1.756, 0.734, 4.543], [11.044, 0.027, 6.479], [10.809, 6.521, 1.168], [8.061, 8.826, 2.172], [7.333, 11.246, 3.55], [1.876, 3.632, 9.988]], "Ta": [[8.882, 7.53, 10.529], [3.878, 9.551, 7.975], [8.947, 11.431, 1.209], [7.878, 3.255, 9.259], [2.102, 10.411, 10.224], [3.927, 5.734, 9.955], [8.641, 10.706, 6.336], [9.033, 0.592, 9.314], [5.595, 2.118, 1.76], [1.464, 2.693, 2.745], [3.543, 3.504, 8.033], [3.806, 6.335, 6.954], [0.174, 4.055, 0.595], [6.21, 7.078, 3.265], [5.918, 11.068, 5.962], [5.08, 10.399, 10.288], [4.959, 5.178, 1.416], [10.223, 10.576, 3.847], [1.875, 6.33, 0.176], [5.643, 1.327, 8.393], [11.271, 5.0, 3.552]]}}, "structure_relaxed_by_dft": {"cubic_cell_side_angstrom": 11.551, "positions_angstrom": {"Al": [[4.587, 0.368, 3.699], [5.222, 3.903, 5.933], [1.682, 8.297, 6.657], [7.884, 6.219, 1.3], [9.533, 6.43, 5.865], [0.919, 7.873, 2.964], [8.037, 8.142, 7.48], [3.58, 10.178, 1.018], [3.623, 7.649, 2.044], [11.38, 4.5, 6.229], [10.929, 7.298, 8.176], [1.219, 2.272, 7.191], [3.413, 10.227, 5.336]], "Cu": [[0.424, 9.615, 8.286], [9.066, 1.181, 4.811], [7.818, 1.517, 7.009], [10.091, 4.963, 8.15], [1.397, 6.315, 5.212], [11.532, 5.781, 10.071], [1.416, 8.968, 0.757], [1.915, 11.103, 7.068], [0.903, 9.786, 4.919], [10.24, 7.886, 3.772], [11.536, 8.204, 10.468], [10.532, 8.796, 6.168], [7.68, 3.932, 6.719], [9.642, 9.545, 8.72], [5.817, 4.864, 8.166], [8.004, 5.949, 8.349], [10.899, 3.169, 9.507], [10.012, 2.504, 7.288], [2.453, 9.991, 3.07], [3.634, 8.254, 11.026], [8.012, 2.044, 2.617], [2.996, 0.826, 2.003], [8.603, 6.193, 3.647], [2.985, 8.001, 4.508]], "Mo": [[3.149, 3.396, 0.676], [6.903, 10.389, 8.387], [6.737, 6.224, 5.919], [4.185, 5.737, 4.28], [3.809, 1.406, 6.145], [6.502, 1.937, 4.79], [5.198, 3.316, 10.475], [6.036, 7.964, 0.377], [2.14, 7.516, 9.112], [5.249, 9.412, 3.383], [11.368, 2.229, 4.94], [9.145, 3.739, 4.638], [3.974, 3.016, 3.643], [9.656, 2.128, 11.531], [1.55, 5.328, 8.027], [2.184, 5.37, 2.631], [7.828, 9.8, 10.817], [9.294, 4.875, 10.858], [7.852, 8.699, 4.826], [6.661, 5.736, 10.514], [2.936, 1.039, 8.96], [7.334, 3.598, 0.52], [0.179, 0.724, 9.117], [10.926, 10.68, 10.914], [2.373, 3.926, 5.332], [6.707, 4.285, 3.405], [1.064, 1.46, 0.044], [0.466, 11.333, 1.835], [6.96, 0.973, 10.912], [5.406, 8.283, 5.98], [4.001, 1.076, 11.195], [9.318, 4.155, 2.081], [10.591, 1.857, 2.524], [6.066, 10.907, 1.316], [5.689, 7.689, 8.963], [10.265, 9.025, 1.218], [1.767, 0.758, 4.539], [11.01, 0.075, 6.507], [10.8, 6.476, 1.172], [8.009, 8.854, 2.175], [7.328, 11.249, 3.57], [1.858, 3.553, 10.021]], "Ta": [[8.908, 7.503, 10.58], [3.952, 9.554, 7.978], [8.938, 11.434, 1.204], [7.874, 3.243, 9.252], [2.101, 10.402, 10.158], [3.969, 5.765, 9.937], [8.656, 10.693, 6.362], [9.026, 0.563, 9.279], [5.524, 2.105, 1.747], [1.49, 2.739, 2.74], [3.606, 3.478, 8.071], [3.78, 6.348, 6.939], [0.168, 4.024, 0.584], [6.176, 7.055, 3.273], [5.911, 11.121, 5.951], [5.098, 10.387, 10.304], [4.967, 5.202, 1.434], [10.213, 10.542, 3.817], [1.898, 6.304, 0.185], [5.681, 1.28, 8.435], [11.273, 5.015, 3.595]]}}, "run_times": ["tight r²SCAN relaxation in our DFT code, 6 runs (100 atoms): 47 to 117 s each on 16 vCPUs (AMD EPYC, Intel Xeon).", "r²SCAN relaxations in our DFT code at a strain of each sign, 35 runs (100 atoms): 73 to 301 s each on 16 vCPUs (AMD EPYC, Intel Xeon)."]}